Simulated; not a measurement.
{"formula": "MgTi3N4", "space_group": "Cmmm", "property": "optical response and colour of a metal", "method": {"name": "r²SCAN", "program": "dft", "known_error": "In our tests on 21 metals, its reflectance near 633 nm missed the measured one by 4 percentage points in the median, but by 19 to 28 in copper, TiN and AuAl₂, and in an earlier test by 38 in VN."}, "notes": ["The spectrum is that of independent particles, without local fields or spin–orbit coupling. The free electrons' damping isn't calculated, but taken as 0.1 eV. The transitions between bands are smeared by 0.1 eV, and their lifetimes, which would smooth peaks and dips, are left out.", "A reflectance is a flat surface's at normal incidence, and the colour is that of its mirror reflection in daylight. They and ε are means over polarisations. The film is free-standing and has that mean ε, and the sunlight is AM1.5G. The sphere is far smaller than the wavelength, and a value for a range is a mean over photon energy. The dip is the lowest clear local minimum from 390 to 750 nm, and its place is only rough.", "The lowest plasmon is taken as the first energy at which ε₁ rises through zero with an ε₂ under 2, or under 5 if that zero is sharp. The strongest peak of energy loss can lie far higher. Over 8 eV ε₁ often grazes zero, so the plasmon can be many eV wide, and another zero could have counted. Its energy hasn't been tested against measurement."], "structure": {"cell": {"a": 6.01, "b": 8.48, "c": 2.995}, "sites": [["Mg", "2a", 0, 0, 0], ["Ti", "2b", 0.5, 0, 0], ["Ti", "4f", 0.25, 0.25, 0.5], ["N", "4h", 0.2583, 0, 0.5], ["N", "4i", 0, 0.2521, 0]], "relaxed_in": "r²SCAN", "starting_structure": "a calculated one from the Alexandria database"}, "values": {"unscreened_plasma_energy_of_free_electrons_eV": 5.1, "least_unscreened_plasma_energy_over_polarisations_eV": 4.97, "polarisation_of_plasmon_and_onset": "none, as they are those of the mean ε", "lowest_plasmon_eV": 11.71, "interband_onset_eV": null, "reflectance_percent": {"450 nm": 25, "550 nm": 19, "633 nm": 17, "650 nm": 21}, "permittivity_at_633_nm": {"ε1": 1.0, "ε2": 2.8}, "dip_in_reflectance": {"wavelength_nm": 610, "reflectance_percent": 16}, "interband_ε2": {"0.5 eV": 15, "0.75 eV": 4.5, "1 eV": 5.1, "1.25 eV": 5.0, "1.5 eV": 3.5, "2 eV": 2.6, "3 eV": 6.3, "5 eV": 7.9}, "colour_CIELAB": {"L*": 51, "a*": 1, "b*": -10, "C*": 10}, "sunlight_absorbed_by_an_opaque_piece_percent": 49, "daylight_through_a_10_nm_film_percent": 68, "width_of_hyperbolic_range_eV": 0.0, "absorption_of_a_small_sphere_in_water_um2_per_um3": {"400 to 700 nm": 16, "700 to 1350 nm": 20}, "mean_interband_ε2_from_800_to_2500_nm": 5.5}, "ground_state": {"method": "r²SCAN", "program": "dft", "energy_above_hull_meV_per_atom": 0, "magnetic_order": "none"}, "notes_on_the_results": {"notes": ["The free electrons' plasma energy is 5.10 eV (5.2 along a, 5.0 along b and 5.2 along c). The mean ε₁ first rises through zero at 1.88 eV, but with an ε₂ of 2.8 that is too damped to count as a plasmon. With such a loss a zero counts only if its width is under a fifth of its energy, and this one's width is 0.40 eV. The lowest zero that is sharp, or has little loss, is the plasmon at 11.71 eV. By axis, the lowest plasmons are: 1.90 eV along a, none under 8 eV (a zero at 1.93 eV is too damped) along b and 1.83 eV along c.", "Up to 8 eV, the mean ε₂ of the transitions between bands has local peaks of 8.6 at 3.2 eV and 9.4 at 5.6 eV. It is already over 1 at 0.3 eV, the lowest energy that is looked at, so no onset is given. A clear window, in which it stays under 1 just above the plasmon, is looked for only where the plasmon lies under 5 eV.", "At 633 nm, by axis, ε is 0.83 + 2.1i along a, 0.40 + 3.6i along b and 1.8 + 2.7i along c. Depending on the polarisation, it reflects 14% along a, 24% along b and 14% along c, a contrast of 10 points.", "Between 0.5 and 5 eV, a small sphere of it in water absorbs with its most prominent peak at 1.68 eV, where its cross-section for each volume is 55 μm² per μm³ and ε is −3.5 + 2.7i for the polarisation that absorbs most. The sphere's plasmon needs ε₁ near −3.5 and a small ε₂.", "From 6.57 eV to 6.91 eV, ε₁ is negative for one polarisation and positive for another, and that is the widest of several such stretches. But to count as hyperbolic it has to be larger in size than ε₂ in both, and no such range is 0.05 eV wide. Within that stretch it comes nearest at 6.72 eV, where ε is 1.8 + 9.7i along a, −0.64 + 8.3i along b and 2.2 + 9.6i along c."]}, "run_times": {"this_property": ["r²SCAN single point with independent-particle optics (8 atoms, 784 k-points, 42 empty bands): 18 min on 4 vCPUs (AMD EPYC)."]}}